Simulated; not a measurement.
{"formula": "C22H17N", "space_group": "C2", "property": "spin–orbit splittings at the band edges", "method": {"name": "r²SCAN with spin–orbit coupling", "program": "dft", "known_error": "In our tests on 11 semiconductors with no atom heavier than tellurium, r²SCAN's split-off energies were typically 5% under the measured ones (in Carrier and Wei, arXiv:cond-mat/0403409), while its gaps are usually too narrow, and its spin splittings have had only one test against measurement (Sakano et al., arXiv:1205.3005)."}, "notes": ["The bands, and so the gap, were made self-consistent with spin–orbit coupling, with no atom moved.", "Coordinates of k are in the reciprocal axes of the conventional cell.", "The remaining notes are on the crystal's structure and ground state.", "In a crystal of molecules, the gap in r²SCAN+rVV10 was typically 35 to 45% narrower than by G₀W₀ in our tests."], "structure": {"cell": {"a": 10.954, "b": 11.645, "c": 5.832, "beta": 93.58}, "sites": [["C", "2a", 0, 0, 0], ["C", "2a", 0, 0.2375, 0], ["C", "4c", 0.0432, 0.0594, 0.1955], ["C", "4c", 0.0434, 0.1788, 0.1962], ["C", "4c", 0.0449, 0.5417, 0.9187], ["C", "4c", 0.0721, 0.4284, 0.8698], ["C", "4c", 0.1619, 0.3864, 0.7157], ["C", "4c", 0.1604, 0.8221, 0.5861], ["C", "4c", 0.1748, 0.4459, 0.5097], ["C", "4c", 0.1724, 0.7617, 0.3826], ["C", "4c", 0.2397, 0.293, 0.7674], ["C", "4c", 0.2374, 0.9145, 0.6398], ["H", "2a", 0, 0.9069, 0], ["H", "4c", 0.0774, 0.0129, 0.347], ["H", "4c", 0.0779, 0.2266, 0.3461], ["H", "4c", 0.0896, 0.6149, 0.8472], ["H", "4c", 0.0903, 0.7986, 0.7005], ["H", "4c", 0.1137, 0.5165, 0.4658], ["H", "4c", 0.1122, 0.6902, 0.3374], ["H", "4c", 0.2329, 0.2462, 0.9267], ["H", "4c", 0.229, 0.9623, 0.7975], ["N", "2a", 0, 0.36, 0]], "relaxed_in": "r²SCAN+rVV10", "starting_structure": "a measured one from the Crystallography Open Database"}, "values": {"r²SCAN_gap_without_the_coupling_eV": 2.95, "r²SCAN_gap_with_the_coupling_eV": 2.95, "valence_top_at": "near k = (0.5, 0, −0.04)", "conduction_bottom_at": "near k = (0.58, 0, 0.12)", "valence_spin_splitting_meV": 0, "conduction_spin_splitting_meV": 0}, "ground_state": {"method": "r²SCAN+rVV10", "program": "dft", "energy_above_hull_meV_per_atom": 170, "magnetic_order": "none"}, "notes_on_the_results": {"notes": ["Without the coupling, neither edge is a threefold level that lies clear of the other bands, so no split-off energy is given.", "Spins at the valence edge: the band's two branches lie within 1 meV of each other. The edge is a valley away from the k-points at which time reversal makes them meet, so it has no linear coefficient.", "Spins at the conduction edge: the band's two branches lie within 1 meV of each other. The edge is a valley away from the k-points at which time reversal makes them meet, so it has no linear coefficient."]}, "run_times": {"this_property": ["r²SCAN single point (40 atoms, 30 k-points): 12 s on 4 vCPUs (AMD EPYC).", "r²SCAN single point (40 atoms, 120 k-points): 16 s on 16 vCPUs (AMD EPYC).", "r²SCAN single point with band energies, 3 runs (40 atoms, 30 k-points): from 11 s (bands at 20 k-points) to 16 s (bands at 66 k-points) on 16 vCPUs (AMD EPYC), summing to 39 s.", "r²SCAN+SOC single point with band energies (40 atoms, 30 k-points, with a search for the band edges over many further k-points): 69 s on 16 vCPUs (AMD EPYC).", "Together these used 34 vCPU-minutes."]}}